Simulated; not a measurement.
{"formula": "SrCa2Mg9", "space_group": "R-3m", "property": "optical response and colour of a metal", "method": {"name": "r²SCAN", "program": "dft", "known_error": "In our tests on 21 metals, its reflectance near 633 nm missed the measured one by 4 percentage points in the median, but by 19 to 28 in copper, TiN and AuAl₂, and in an earlier test by 38 in VN."}, "notes": ["The spectrum is that of independent particles, without local fields or spin–orbit coupling. The free electrons' damping isn't calculated, but taken as 0.1 eV. The transitions between bands are smeared by 0.1 eV, and their lifetimes, which would smooth peaks and dips, are left out.", "A reflectance is a flat surface's at normal incidence, and the colour is that of its mirror reflection in daylight. They and ε are means over polarisations. The film is free-standing and has that mean ε, and the sunlight is AM1.5G. The sphere is far smaller than the wavelength, and a value for a range is a mean over photon energy.", "The lowest plasmon is taken as the first energy at which ε₁ rises through zero with an ε₂ under 2, or under 5 if that zero is sharp. The strongest peak of energy loss can lie far higher. Over 8 eV ε₁ often grazes zero, so the plasmon can be many eV wide, and another zero could have counted. Its energy hasn't been tested against measurement."], "structure": {"cell": {"a": 6.231, "c": 30.014}, "sites": [["Sr", "3a", 0, 0, 0], ["Ca", "6c", 0, 0, 0.1438], ["Mg", "3b", 0, 0, 0.5], ["Mg", "6c", 0, 0, 0.3336], ["Mg", "18h", 0.1651, 0.8349, 0.2494]], "relaxed_in": "r²SCAN", "starting_structure": "a calculated one from the Alexandria database"}, "values": {"unscreened_plasma_energy_of_free_electrons_eV": 4.6, "least_unscreened_plasma_energy_over_polarisations_eV": 4.5, "polarisation_of_plasmon_and_onset": "none, as they are those of the mean ε", "lowest_plasmon_eV": 9.96, "interband_onset_eV": null, "reflectance_percent": {"450 nm": 72, "550 nm": 72, "633 nm": 74, "650 nm": 75}, "permittivity_at_633_nm": {"ε1": -13, "ε2": 10}, "interband_ε2": {"0.5 eV": 66, "0.75 eV": 67, "1 eV": 41, "1.25 eV": 23, "1.5 eV": 13, "2 eV": 10, "3 eV": 4.5, "5 eV": 1.8}, "plasmonic_quality_−ε1/ε2_at_633_nm": 1.3, "colour_CIELAB": {"L*": 88, "a*": 0, "b*": 0, "C*": 0}, "sunlight_absorbed_by_an_opaque_piece_percent": 22, "daylight_through_a_10_nm_film_percent": 35, "width_of_hyperbolic_range_eV": 0.0, "absorption_of_a_small_sphere_in_water_um2_per_um3": {"400 to 700 nm": 22, "700 to 1350 nm": 3.2}, "mean_interband_ε2_from_800_to_2500_nm": 40}, "ground_state": {"method": "r²SCAN", "program": "dft", "energy_above_hull_meV_per_atom": 8, "magnetic_order": "none"}, "notes_on_the_results": {"notes": ["The free electrons' plasma energy is 4.60 eV (4.5 across c and 4.8 along c). With the transitions between bands, the lowest plasmon lies at 9.96 eV, where the mean ε₁ rises through zero and ε₂, with the free electrons' part, is 0.11.", "The mean ε₂ of the transitions between bands is already over 1 at 0.3 eV, the lowest energy that is looked at, so no onset is given. A clear window, in which it stays under 1 just above the plasmon, is looked for only where the plasmon lies under 5 eV.", "At 633 nm, depending on the polarisation, it reflects 72% across c and 76% along c, a contrast of 4 points.", "The absorption of a small sphere of it in water has no strong, clear peak between 0.5 and 5 eV, but rises to 245 μm² per μm³ by 5 eV. The sphere's plasmon needs ε₁ near −3.5 and a small ε₂."]}, "run_times": {"this_property": ["r²SCAN single point with independent-particle optics (12 atoms, 196 k-points, 169 bands, k·p interpolation between the k-points): 2.4 min on 4 vCPUs (AMD EPYC)."]}}